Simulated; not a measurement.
{"formula": "LaBiCl6", "space_group": "C2/m", "property": "electric field gradients and quadrupole couplings", "method": {"name": "r²SCAN+rVV10", "program": "dft", "known_error": "In our tests on 74 crystals, 83 quadrupole couplings of various elements lay typically 10% from the measured ones, and within 25% four times in five, though small ones can be far off."}, "notes": ["The gradients are for atoms at rest. Vzz is the tensor's principal value of largest size. A coupling is the size of eQVzz/h, for the isotope's tabulated quadrupole moment Q (Stone, IAEA, INDC(NDS)-0833, 2021, and for Bi arXiv:2503.19488). A site's number counts its element's sites in the structure's order. The gradients are calculated with harder PAW data than usual, which can change the gradients at elements other than Bi by about a tenth.", "Spin–orbit coupling is left out, which can move the gradients at and beside Bi. In our tests it moved some heavy elements' by next to nothing, and Bi's in Bi₂Se₃ by over half.", "The remaining notes are on the crystal's structure and ground state.", "Without spin–orbit coupling, the gap in r²SCAN+rVV10 of a compound of Pb, Bi or Po can be far wider than the real one, as it is in PbTe and Bi₂Te₃.", "With spin–orbit coupling a gap in r²SCAN+rVV10 is usually too narrow, so it needn't be nearer the real one than the gap without."], "values": {"sites": {"La": {"Vzz_1e21_V_per_m2": -7.68, "asymmetry": 0.69, "isotope": "139La", "quadrupole_coupling_size_MHz": 38.2, "highest_NQR_line_MHz": 7.78}, "Bi": {"Vzz_1e21_V_per_m2": 9.68, "asymmetry": 0.71, "Vzz_axis": "towards a neighbouring Cl", "isotope": "209Bi", "quadrupole_coupling_size_MHz": 98.8, "highest_NQR_line_MHz": 15.8}, "Cl1": {"Vzz_1e21_V_per_m2": 11.9, "asymmetry": 0.06, "isotope": "35Cl", "quadrupole_coupling_size_MHz": 23.6, "highest_NQR_line_MHz": 11.8}, "Cl2": {"Vzz_1e21_V_per_m2": 8.69, "asymmetry": 0.55, "isotope": "35Cl", "quadrupole_coupling_size_MHz": 17.2, "highest_NQR_line_MHz": 9.01}}}, "structure": {"cell": {"a": 6.873, "b": 10.916, "c": 6.855, "beta": 105.53}, "sites": [["La", "2a", 0, 0, 0], ["Bi", "2d", 0, 0.5, 0.5], ["Cl", "4i", 0.2425, 0, 0.7364], ["Cl", "8j", 0.2368, 0.3328, 0.7487]], "relaxed_in": "r²SCAN+rVV10", "starting_structure": "a calculated one from the Alexandria database"}, "ground_state": {"method": "r²SCAN+rVV10", "program": "dft", "energy_above_hull_meV_per_atom": 104, "magnetic_order": "none"}, "notes_on_the_results": {"notes": ["By Löwdin's projections, Bi's p orbital along the axis of Vzz holds 0.58 electrons, and the two across it 0.60 each on average. These counts move charge from anions to cations, so they compare only between sites with like neighbours, and to about 0.03 electron. In our tests an imbalance of under 0.2 electron followed the gradient poorly."]}, "run_times": {"this_property": ["r²SCAN+rVV10 single point with electric field gradients (8 atoms, 180 k-points, 800 eV cutoff): 91 s on 4 vCPUs (Intel Xeon).", "r²SCAN+rVV10 single point (8 atoms, 180 k-points): 33 s on 4 vCPUs (Intel Xeon).", "Together these used 8.3 vCPU-minutes."]}}